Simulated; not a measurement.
{"formula": "Rb3CuHg2Cl9", "space_group": "P-3m1", "property": "band gap", "method": {"name": "HSE06, without phonons or spin–orbit coupling", "program": "The DFT code, with its own PAW data", "known_error": "In our tests on 44 magnetic insulators of 3d metals, HSE06 missed the measured gap, mostly an edge of absorption, by 0.7 eV on average, and was usually too wide."}, "notes": ["HSE06 with spin–orbit coupling isn't set up here for magnets.", "Spin–orbit coupling, which is left out, may change this gap.", "The remaining notes are on the crystal's structure and ground state.", "r²SCAN binds monovalent Cu in halides too weakly against divalent Cu and the metal, by 0.3 to 0.5 eV for each Cu atom in our tests against measurement. So it makes the real CuCl, CuBr and CuI unstable, and halides with less Cu too stable.", "Without a U, r²SCAN+rVV10 can turn an insulating oxide or halide with moments into a metal.", "r²SCAN+rVV10 can give a metal moments that are too large, or that the real one lacks, and can choose the wrong order."], "caution": "The crystal's structure or ground state is in some doubt; see the notes after the results.", "values": {"band_gap_eV": 1.05, "gap_type": null, "least_direct_gap_eV": null, "band_gap_with_spin_orbit_eV": null, "sizes_of_the_largest_moments_within_atomic_spheres_μB": {"Cu": 0.66}}, "structure": {"cell": {"a": 7.199, "c": 8.845}, "sites": [["Rb", "1a", 0, 0, 0], ["Rb", "2d", "1/3", "2/3", 0.3334], ["Cu", "1b", 0, 0, 0.5], ["Hg", "2d", "1/3", "2/3", 0.8187], ["Cl", "3e", 0.5, 0, 0], ["Cl", "6i", 0.1583, 0.8417, 0.656]], "relaxed_in": "r²SCAN+rVV10", "starting_structure": "a calculated one from the Alexandria database"}, "ground_state": {"method": "r²SCAN+rVV10", "program": "dft", "energy_above_hull_meV_per_atom": 39, "band_gap_eV": 0.0, "band_gap_with_spin_orbit_eV": 0.0, "magnetic_order": "antiferromagnetic"}, "notes_on_the_results": {"notes": ["The band edges were sought over the whole zone, but the least direct gap wasn't.", "HSE06's state is the lowest that the DFT code found in a search among other orbitals, spin states and valences, in the ground state's cell and magnetic order.", "It lies 16 meV per atom below the state that HSE06 reaches without a search, which has no gap.", "Its orbitals appear to be complex ones, which carry currents even without spin–orbit coupling, since the DFT code gave up the symmetry between k and −k for them.", "Exact exchange can favour those in a structure that is held symmetric, whereas a distortion might favour real orbitals, with another gap.", "The search can miss a lower state, and doesn't try orders of the charges or orbitals that need a larger cell.", "The gap is from a k-mesh of 9 points, and changes by under 1% on one of 32.", "The structure was relaxed as a metal's, since r²SCAN+rVV10 leaves it no gap.", "The remaining notes are on the crystal's structure and ground state.", "The Cu ions lie on a symmetry axis and, by a rough count from the net moment, may have their d level partly filled. Uniform strains that split it led to no clearly lower state, but no run started from a Jahn–Teller distortion that alternates from ion to ion. So r²SCAN+rVV10 could have missed a gap that needs such a distortion, or an order of the orbitals or charges."]}, "run_times": {"this_property": ["HSE06 single point (30 atoms, 9 k-points, spin-polarised): 18 s on 16 vCPUs (Intel Xeon).", "HSE06 search for a lower state of the electrons (30 atoms, 9 k-points, spin-polarised): 13 min on 16 vCPUs (Intel Xeon).", "HSE06 single point with a search for the band edges (30 atoms, 9 k-points, spin-polarised): 3.1 min on 16 vCPUs (Intel Xeon).", "HSE06 single point with a search for the band edges, on a denser k-mesh (30 atoms, 32 k-points, spin-polarised): 14 min on 16 vCPUs (Intel Xeon).", "Together these used 8.1 vCPU-hours."]}}